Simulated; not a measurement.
{"formula": "C20H20I2N8", "space_group": "P-1", "property": "orbital make-up of the electronic states", "method": {"name": "r²SCAN+rVV10, with Löwdin's projections of the states", "program": "our DFT code", "known_error": "In our tests on 61 crystals, our DFT code and VASP agreed within 0.05 eV on a centre and 1 point on a share nine times in ten, but another choice of orbitals often changes a share by 10 to 60% of itself, and typically moves a centre by 0.1 eV, or by 0.3 for an early metal's d and 0.7 for a metal's p."}, "notes": ["Our DFT code projects the states on free atoms' orbitals, made orthogonal by Löwdin's method, and our own script averages over energy, so counts and shares are approximate.", "A shell's centre is the mean energy of the middle 80% of its filled states, over all its element's atoms, and its marks are the means around their 10% and 90% points. Its count includes its share of the bonds, so a formally empty shell has one too.", "Energies are from the valence-band top, and states are counted down to −12 eV. A shell may have gaps between its marks, so its centre is a mean and needn't be a level. Weight in a distant band can pull a mark far out, and the centre too.", "The shares of the highest filled and the lowest empty state are means over any states that are degenerate with them. Those within 0.3 eV can differ, since a flatter band nearby can outweigh that state.", "The rest of the states lies in shells that aren't named, such as most elements' outer s, or in no orbital, as between the atoms.", "These states are calculated without spin–orbit coupling, which would split I 5p.", "The remaining notes are on the crystal's structure and ground state.", "In a crystal of molecules, the gap in r²SCAN+rVV10 was typically 35 to 45% narrower than by G₀W₀ in our tests."], "caution": "Some of these results are doubtful; see the notes after them.", "structure": {"cell": {"a": 5.624, "b": 6.144, "c": 16.104, "alpha": 97.1, "beta": 89.76, "gamma": 102.57}, "sites": [["C", "2i", 0.0245, 0.0823, 0.0821], ["C", "2i", 0.0513, 0.167, 0.1734], ["C", "2i", 0.1089, 0.5178, 0.652], ["C", "2i", 0.1226, 0.5955, 0.3801], ["C", "2i", 0.1184, 0.8359, 0.9728], ["C", "2i", 0.1646, 0.2937, 0.4442], ["C", "2i", 0.1898, 0.7346, 0.6293], ["C", "2i", 0.2489, 0.4223, 0.7038], ["C", "2i", 0.2503, 0.6551, 0.9433], ["C", "2i", 0.3694, 0.343, 0.7496], ["H", "2i", 0.0058, 0.9722, 0.7896], ["H", "2i", 0.0567, 0.7086, 0.8091], ["H", "2i", 0.1276, 0.5078, 0.91], ["H", "2i", 0.1974, 0.7667, 0.3676], ["H", "2i", 0.2416, 0.2436, 0.1908], ["H", "2i", 0.2189, 0.0641, 0.5185], ["H", "2i", 0.3689, 0.8336, 0.65], ["H", "2i", 0.3352, 0.6039, 0.9961], ["H", "2i", 0.3923, 0.7138, 0.8995], ["H", "2i", 0.4556, 0.3028, 0.5188], ["N", "2i", 0.0584, 0.8282, 0.5824], ["N", "2i", 0.1401, 0.9205, 0.0536], ["N", "2i", 0.2576, 0.5051, 0.4268], ["N", "2i", 0.3032, 0.1991, 0.4897], ["I", "2i", 0.4273, 0.7744, 0.1716]], "relaxed_in": "r²SCAN+rVV10", "starting_structure": "a measured one from the Crystallography Open Database"}, "values": {"filled_shells": {"C 2p": {"electrons_per_atom": 2.7, "centre_eV": -5.2, "lower_mark_eV": -9.4, "upper_mark_eV": -1.4}, "H 1s": {"electrons_per_atom": 0.6, "centre_eV": -5.92, "lower_mark_eV": -10.0, "upper_mark_eV": -3.5}, "N 2p": {"electrons_per_atom": 3.7, "centre_eV": -4.48, "lower_mark_eV": -9.5, "upper_mark_eV": -0.9}, "I 5p": {"electrons_per_atom": 4.7, "centre_eV": -2.62, "lower_mark_eV": -6.1, "upper_mark_eV": -0.7}}, "shares_within_0.3_eV_of_the_valence_band_top_percent": {"C 2p": 48, "N 2p": 36, "I 5p": 13, "the rest": 2}, "shares_within_0.3_eV_of_the_conduction_band_bottom_percent": {"C 2p": 47, "N 2p": 44, "H 1s": 3, "the rest": 5}, "shares_of_the_highest_filled_state_percent": {"N 2p": 45, "C 2p": 41, "I 5p": 11, "the rest": 2}, "shares_of_the_lowest_empty_state_percent": {"C 2p": 52, "N 2p": 40, "H 1s": 2, "the rest": 5}}, "ground_state": {"method": "r²SCAN+rVV10", "program": "our DFT code", "energy_above_hull_meV_per_atom": 294, "magnetic_order": "none"}, "notes_on_the_results": {"notes": ["What a shell has below the lowest energy that is counted, as in the 2s bands of N, O and F, is left out, so its count can be short. That limit may run through a band here, so the marks and centres of H 1s may depend on it."]}, "run_times": {"this_property": ["Our DFT code, r²SCAN+rVV10 single point with density of states (50 atoms, 75 k-points, 400-point k-mesh for the density of states): 1.9 min on 16 vCPUs (AMD EPYC)."]}}